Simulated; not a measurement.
{"material": "amorphous Ge₂₆Sn₁₀Se₆₄", "nominal_atomic_percent": {"Ge": 26.0, "Se": 64.0, "Sn": 10.0}, "how_its_cells_were_made": "A learned potential (a NEP) cooled 6 melts of about 100 atoms (starting temperature 1200 K) at 0.7 K/ps, under 0.3 GPa, and another, PET-MAD, annealed them. VASP, in r²SCAN+rVV10 without spin, then relaxed each glass's atoms and volume at 0 K. The melts were cooled under a load, which was chosen to bring six trial glasses near their measured densities. So fast a quench leaves more disorder than a real glass has, and the composition may really crystallise or unmix.", "cell": "Number 4 of 6. One cell's values scatter about the glass's.", "atoms_in_the_cell": {"Ge": 26, "Se": 64, "Sn": 10}, "structure": {"method": "A learned potential's quench, last relaxed in r²SCAN+rVV10 by our DFT code.", "cubic_cell_side_angstrom": 14.434, "positions_angstrom": {"Ge": [[8.91, 2.78, 8.16], [4.62, 10.0, 4.68], [2.76, 13.41, 13.99], [7.61, 0.85, 3.0], [7.05, 7.42, 1.03], [0.97, 10.66, 0.76], [9.8, 5.83, 13.12], [7.12, 3.79, 5.21], [14.26, 5.97, 10.61], [14.26, 8.79, 9.32], [11.36, 0.23, 7.75], [7.13, 7.83, 11.86], [13.37, 3.12, 1.77], [9.84, 5.88, 6.84], [8.86, 13.49, 5.17], [3.01, 9.95, 10.46], [0.4, 2.47, 9.42], [6.46, 11.27, 10.07], [12.31, 7.73, 6.48], [3.86, 11.95, 7.62], [14.31, 13.95, 1.65], [8.7, 12.31, 13.33], [7.61, 0.29, 0.5], [11.94, 11.27, 1.04], [7.72, 3.25, 11.4], [13.68, 5.1, 13.86]], "Se": [[2.61, 3.0, 9.99], [13.54, 10.94, 13.77], [0.63, 0.0, 13.91], [9.75, 0.94, 4.03], [11.81, 0.51, 10.13], [9.46, 7.71, 11.74], [2.19, 4.71, 4.15], [10.01, 3.74, 12.11], [8.48, 5.13, 8.63], [0.73, 10.61, 10.58], [2.86, 3.61, 0.58], [2.32, 13.51, 8.57], [4.97, 6.31, 1.52], [6.85, 8.9, 9.68], [12.65, 7.72, 10.68], [6.76, 2.28, 13.87], [9.25, 4.75, 4.82], [6.54, 3.03, 3.02], [13.7, 7.06, 4.68], [0.24, 1.48, 3.05], [8.14, 5.43, 0.31], [1.06, 5.96, 12.63], [12.1, 5.6, 7.47], [7.05, 2.1, 6.86], [9.75, 11.57, 4.07], [6.56, 13.72, 4.48], [12.05, 9.59, 2.67], [4.49, 11.65, 11.31], [6.57, 9.51, 5.91], [13.14, 3.9, 10.38], [5.4, 10.46, 2.49], [9.35, 13.34, 7.5], [8.54, 12.06, 10.92], [12.02, 13.52, 1.94], [11.46, 3.54, 2.97], [14.17, 0.28, 10.11], [9.65, 0.01, 13.74], [6.41, 9.04, 13.79], [11.89, 6.69, 13.95], [3.48, 12.01, 5.3], [9.9, 10.57, 14.42], [8.63, 8.0, 2.66], [3.49, 8.01, 11.62], [0.0, 5.31, 1.7], [0.2, 2.69, 7.04], [1.18, 12.25, 2.6], [3.04, 8.26, 4.99], [3.77, 1.75, 6.18], [6.11, 5.77, 11.51], [13.15, 2.8, 13.84], [3.62, 0.24, 12.16], [13.26, 9.73, 7.41], [5.75, 5.6, 5.93], [6.59, 12.65, 14.37], [9.96, 8.19, 6.26], [12.96, 13.63, 6.44], [10.94, 2.45, 7.0], [1.13, 6.83, 8.79], [2.89, 11.06, 13.86], [6.17, 12.49, 8.04], [1.3, 8.59, 1.71], [8.64, 1.35, 10.01], [3.37, 9.67, 8.13], [4.05, 14.23, 1.41]], "Sn": [[11.83, 6.28, 2.59], [4.27, 1.1, 8.75], [4.67, 6.96, 9.49], [4.25, 6.24, 3.96], [1.07, 0.21, 6.16], [0.07, 9.59, 3.94], [2.69, 4.06, 6.94], [4.24, 1.76, 14.11], [7.68, 10.14, 3.68], [3.11, 2.36, 3.01]]}}, "density": {"method": "The volume that VASP's r²SCAN+rVV10 gave after the learned potential's quench.", "known_error": "It was about 4% under the measured density in 32 chalcogenide glasses and films.", "g_per_cm3": 4.49}, "thermal_conductivity": {"method": "Calculated by the harmonic theory of Allen and Feldman, in r²SCAN+rVV10 without spin, by our plane-wave PAW DFT code. That relaxed the cell's atoms again at its volume, to 0.003 eV/Å, and found its force constants by perturbation theory, at 300 eV and Γ. They were interpolated to 4×4×4 wavevectors, with the long-ranged forces of the Born charges. A mode's diffusivity sums its couplings to the others by the heat flux, and we gave that sum's delta function a Gaussian's standard deviation of 0.4 meV, which is four spacings of the lower half of the modes. The modes have Bose–Einstein statistics, and the structure is frozen at every temperature. Anharmonicity, the long free paths of sound waves, any electrons' heat and a film's interfaces are left out.", "known_error": "It usually reads low, and it failed its check on changes. For about 35 chalcogenide glasses and films at room temperature, it gave a median of about 0.75 of the measured value, and 0.6 to 1.15 for eight in ten. Most bulk selenides read about 0.7, as did Ge₂Sb₂Te₅, the best-measured film, while one laboratory's films and two Te-rich glasses mostly read high. It followed the changes among bulk Ge–Ga–Se glasses, but among like tellurides it did worse than assuming none. Other temperatures are unchecked, and many such glasses soften or crystallise below 600 K.", "at_300_k_w_per_m_k": 0.157, "along_x_y_and_z_at_300_k_w_per_m_k": [0.16, 0.157, 0.154], "by_temperature_w_per_m_k": {"100 K": 0.139, "150 K": 0.149, "200 K": 0.153, "250 K": 0.156, "300 K": 0.157, "400 K": 0.159, "500 K": 0.159, "600 K": 0.16}}, "dielectric_response": {"method": "Perturbation theory in r²SCAN+rVV10 by our DFT code, on one shifted k-point, with the ions' part from the harmonic modes at Γ. One soft mode can dominate that part in a cell.", "known_error": "These weren't checked against measurements, and defect levels in a quenched cell's gap can inflate them. In 99 chalcogenide cells the electronic constant was a median 6% above that of a method in VASP, and the static one 9%.", "electronic_dielectric_constant": 7.43, "static_dielectric_constant": 11.7, "mean_born_charges_e": {"Ge": 2.47, "Se": -1.42, "Sn": 2.66}}, "run_times": ["r²SCAN+rVV10 relaxation, perturbation theory with a field and Allen–Feldman sums in our DFT code (100 atoms): 1,052 s on 16 vCPUs (AMD EPYC)."]}